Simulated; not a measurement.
{"formula": "C16H28Co2N2O22P4", "space_group": "P-1", "property": "relaxed structure and formation energy", "method": {"name": "r²SCAN+rVV10", "program": "dft", "known_error": "On molecular and organic crystals with hydrogen in our tests, none with a Hubbard U, it put 14 formation energies 0.1 eV per atom below their measured enthalpies, and made volumes 5% too small, on average. Its competing phases and elements may have used any of our builds. Put on one zero, their energies agreed within 0.13 meV per atom in nine of ten, but about one magnetic run in fifty ended in another state."}, "notes": ["The hull is built from a list of measured and predicted phases of these elements, in the same method. Most of those were relaxed by a learned potential and then loosely by DFT, which in a few left the potential's cell as it was.", "In our tests the cohesive energies of 22 transition metals missed by 0.4 eV per atom on average, and a compound carries its elements' errors in proportion.", "The formation energy leaves out zero-point energy, which matters with so much hydrogen, and in our tests those of compounds rich in N–H bonds lay 0.06 to 0.19 eV per atom below their measured enthalpies.", "An organic compound can lie far above the hull and still keep, since its bonds change only over high barriers.", "The groups are judged by their atoms' distances, and leave out bonds to metals.", "A label such as H1 counts that element's sites, in the structure's order.", "Our list of phases has no other structure of this formula, so none was compared.", "Without a U, the gap in r²SCAN+rVV10 of a compound with moments on an open d shell can be several times too narrow.", "r²SCAN+rVV10 can choose the wrong magnetic order, or give one to a crystal that really has none."], "structure": {"cell": {"a": 7.074, "b": 9.157, "c": 11.841, "alpha": 92.11, "beta": 109.42, "gamma": 109.62}, "sites": [["N", "2i", 0.0305, 0.3935, 0.1381], ["H", "2i", 0.0095, 0.987, 0.1573], ["H", "2i", -0.0112, 0.5178, 0.3913], ["H", "2i", 0.0172, 0.4473, 0.2119], ["H", "2i", 0.2044, 0.6446, 0.6796], ["H", "2i", 0.2708, 0.1157, 0.9175], ["H", "2i", 0.2421, 0.9307, 0.0698], ["H", "2i", 0.2718, 0.7747, 0.9006], ["H", "2i", 0.281, 0.0348, 0.4579], ["H", "2i", 0.3008, 0.3997, 0.7205], ["H", "2i", 0.3376, 0.5549, 0.1781], ["H", "2i", 0.4023, 0.4052, 0.0227], ["H", "2i", 0.4691, 0.881, 0.7404], ["H", "2i", 0.4095, 0.8193, 0.2496], ["H", "2i", 0.4419, 0.2456, 0.2823], ["Co", "2i", 0.1015, 0.2733, 0.4563], ["C", "2i", 0.0824, 0.2267, 0.9615], ["C", "2i", 0.1171, 0.1298, 0.8713], ["C", "2i", 0.11, 0.8241, 0.0169], ["C", "2i", 0.1306, 0.1983, 0.756], ["C", "2i", 0.1316, 0.7398, 0.9263], ["C", "2i", 0.2172, 0.4475, 0.1199], ["C", "2i", 0.2477, 0.3648, 0.0327], ["C", "2i", 0.5012, 0.5344, 0.5604], ["P", "2i", 0.1336, 0.8016, 0.3446], ["P", "2i", 0.2297, 0.075, 0.6807], ["O", "2i", 0.047, 0.5866, 0.6528], ["O", "2i", 0.0944, 0.7228, 0.4496], ["O", "2i", 0.0963, 0.9061, 0.6765], ["O", "2i", 0.2186, 0.7205, 0.2713], ["O", "2i", 0.2369, 0.1291, 0.5621], ["O", "2i", 0.2817, 0.3568, 0.7922], ["O", "2i", 0.2914, 0.9786, 0.3876], ["O", "2i", 0.3407, 0.4641, 0.588], ["O", "2i", 0.3389, 0.3459, 0.3782], ["O", "2i", 0.4647, 0.1063, 0.7718], ["O", "2i", 0.4726, 0.7798, 0.7597]], "relaxed_in": "r²SCAN+rVV10", "before_relaxation": {"source": "a measured one from the Crystallography Open Database", "space_group": "P-1", "cell": {"a": 7.215, "b": 9.358, "c": 11.945, "alpha": 93.03, "beta": 107.48, "gamma": 110.72}, "sites": [["N", "2i", 0.0423, 0.4035, 0.1383], ["H", "2i", 0.0188, 0.9714, 0.1554], ["H", "2i", 0.023, 0.513, 0.39], ["H", "2i", 0.034, 0.454, 0.196], ["H", "2i", 0.157, 0.63, 0.663], ["H", "2i", 0.2262, 0.1072, 0.905], ["H", "2i", 0.2286, 0.8993, 0.06], ["H", "2i", 0.2471, 0.7516, 0.9062], ["H", "2i", 0.277, 0.023, 0.443], ["H", "2i", 0.2915, 0.3864, 0.7324], ["H", "2i", 0.3315, 0.5386, 0.1634], ["H", "2i", 0.3725, 0.3911, 0.0182], ["H", "2i", 0.437, 0.868, 0.76], ["H", "2i", 0.444, 0.839, 0.248], ["H", "2i", 0.489, 0.252, 0.279], ["Co", "2i", 0.105, 0.2729, 0.4591], ["C", "2i", 0.075, 0.2302, 0.9619], ["C", "2i", 0.1007, 0.1274, 0.8679], ["C", "2i", 0.1119, 0.8117, 0.0147], ["C", "2i", 0.1178, 0.1927, 0.7549], ["C", "2i", 0.1233, 0.7231, 0.924], ["C", "2i", 0.22, 0.4479, 0.1184], ["C", "2i", 0.244, 0.3614, 0.0308], ["C", "2i", 0.4989, 0.538, 0.5588], ["P", "2i", 0.1344, 0.8072, 0.3431], ["P", "2i", 0.2224, 0.0763, 0.6791], ["O", "2i", 0.0323, 0.5846, 0.6452], ["O", "2i", 0.0865, 0.7264, 0.4438], ["O", "2i", 0.0932, 0.9088, 0.6711], ["O", "2i", 0.22, 0.7295, 0.2696], ["O", "2i", 0.2358, 0.1331, 0.5641], ["O", "2i", 0.2676, 0.353, 0.7909], ["O", "2i", 0.2912, 0.9808, 0.3874], ["O", "2i", 0.3366, 0.4713, 0.5851], ["O", "2i", 0.3468, 0.3433, 0.3828], ["O", "2i", 0.448, 0.1121, 0.7692], ["O", "2i", 0.4718, 0.7892, 0.7671]]}}, "values": {"formation_energy_eV_per_atom": -0.882, "energy_above_hull_meV_per_atom": 158, "cohesive_energy_eV_per_atom": 4.74, "band_gap_eV": 1.5, "gap_is_direct": true, "least_direct_gap_eV": 1.5, "density_g_per_cm3": 2.08, "volume_Å3_per_atom": 9.08, "magnetic_order": "antiferromagnetic", "kind_of_order_is_decided_in_this_method": true, "net_moment_μB_per_formula_unit": 0.0, "covalent_groups_of_non_metals_per_formula_unit": {"C7H10NO7P2": 2, "H2O": 4, "C2O4": 1}, "dimensions_of_bonding": 1, "is_polar": false, "nearest_neighbours_Å": {"H–O": 0.97, "N–H": 1.03, "H–C": 1.08, "C–O": 1.25, "C–C": 1.37, "P–O": 1.51, "Co–O": 1.98}, "neighbours": {"N": "1 H at 1.03 Å and 2 C at 1.34 Å (C–N–C 123°)", "H1, H5, H6, H7, H10 and H11": "1 C at 1.08 to 1.10 Å", "H2, H4, H9 and H14": "1 O at 0.98 to 0.99 Å, facing 1 O at 1.77 to 1.89 Å (O–H···O 163 to 175°)", "H3": "1 N at 1.03 Å, facing 1 O at 1.82 Å (N–H···O 144°)", "H8": "1 O at 1.00 Å, facing 1 O at 1.65 Å (O–H···O 173°)", "H12": "1 O at 0.97 Å, facing 1 O at 2.09 Å (O–H···O 156°)", "H13": "1 O at 1.04 Å, facing 1 O at 1.46 Å (O–H···O 174°)", "Co": "6 O at 1.98 to 2.13 Å [CoO₆ octahedron, angles 79 to 101°]", "C1": "3 C (2 at 1.40 and 1 at 1.50 Å)", "C2": "2 H at 1.09 and 1.10 Å (108° apart) and 2 C at 1.50 and 1.54 Å (C–C–C 116°)", "C3 and C7": "1 H at 1.08 Å and 2 C at 1.37 to 1.40 Å (C–C–C 120°)", "C4": "1 O at 1.43 Å, 1 C at 1.54 Å (O–C–C 108°) and 2 P at 1.85 Å", "C5 and C6": "1 H at 1.08 Å, 1 N at 1.34 Å and 1 C at 1.37 to 1.38 Å (N–C–C 120°)", "C8": "2 O at 1.25 and 1.26 Å (126° apart) and 1 C at 1.53 Å", "P1 and P2": "3 O at 1.51 to 1.57 Å and 1 C at 1.85 Å", "O1": "2 H at 0.98 and 0.99 Å (109° apart) and 1 Co at 2.13 Å", "O2, O3 and O5": "1 P at 1.51 to 1.52 Å and 1 Co at 1.98 to 2.10 Å (P–O–Co 133 to 134°)", "O4": "1 H at 1.46 Å (bonded to another atom) and 1 P at 1.51 Å", "O6": "1 H at 0.98 Å and 1 C at 1.43 Å", "O7 and O10": "1 H at 1.00 to 1.04 Å and 1 P at 1.57 Å", "O8 and O9": "1 C at 1.25 to 1.26 Å and 1 Co at 2.10 to 2.11 Å (C–O–Co 113 to 114°)", "O11": "2 H at 0.97 and 0.98 Å (105° apart)"}, "lowest_mixture_of_other_formulas": [{"formula": "NH4H2PO4", "space_group": "Fdd2", "share_of_atoms": 0.324, "formation_energy_eV_per_atom": -1.296, "structure_is_from": "the Materials Project"}, {"formula": "Co3(PO4)2·8H2O", "space_group": "C2/m", "share_of_atoms": 0.25, "formation_energy_eV_per_atom": -1.388, "structure_is_from": "the Materials Project"}, {"formula": "C", "share_of_atoms": 0.209}, {"formula": "Co(H2PO4)2·2H2O", "space_group": "P2_1/c", "share_of_atoms": 0.142, "formation_energy_eV_per_atom": -1.557, "structure_is_from": "the Materials Project"}, {"formula": "H2O", "space_group": "R-3", "share_of_atoms": 0.041, "formation_energy_eV_per_atom": -1.067, "structure_is_from": "the Materials Project"}, {"formula": "CH4", "space_group": "I-43m", "share_of_atoms": 0.034, "formation_energy_eV_per_atom": -0.258, "structure_is_from": "the Materials Project"}], "energy_above_that_mixture_meV_per_atom": 158}, "measured": ["Measured at an unlisted temperature: a = 7.215 Å, b = 9.358 Å, c = 11.945 Å, α = 93.03°, β = 107.48° and γ = 110.72° (Ma et al., RSC Advances, 2013; COD 7239158). The relaxed volume is 5.1% smaller. In the measured cell, the relaxed fractional coordinates put every atom but H within 0.15 Å of its measured place, and every H within 0.38 Å. A measured place of H is often rough, above all where it was found with X-rays, which hardly see H and put it too near the atom that it is bonded to."], "notes_on_the_results": {"notes": ["DFT reaches this structure both by itself and after a learned potential has taken the relaxation's first steps. No distortion of lower symmetry was looked for, except any that an order of spins or orbitals brings, so the crystal may be unstable against one.", "Its volume ends 5% smaller than in the measured structure from which it began. The calculation leaves out thermal and zero-point expansion.", "Through its 6 O, Co shares corners with 3 P. Through its 3 O, P1 shares a corner with 1 Co. Through its 3 O, P2 shares corners with 2 Co. That count leaves out N and C.", "The strongest bonds, judged by their lengths, form chains and separate H₂O groups, and the shortest contact between those is H–O at 1.46 Å. That joins two of one kind of part, and not parts of different kinds. Between atoms other than H it is O–O at 2.50 Å.", "The formation energy is relative to N₂ molecules, H₂ molecules, ferromagnetic fcc Co (lower in r²SCAN+rVV10 than its usual form), graphite, black P (measured enthalpies usually start from red P or else from white P, which lies higher) and O₂ molecules.", "The band gap is direct, at the zone-boundary point k = (0.5, 0, 0). The valence bands are as high at the zone-boundary point k = (0, 0.5, −0.5), to within 0.01 eV. Here k is in the reciprocal axes of the conventional cell."]}, "run_times": {"relaxation_and_ground_state": ["The learned potential PET-OMat, first guess at the structure, which DFT may not use (74 atoms): 56 s on 4 vCPUs (AMD EPYC).", "r²SCAN+rVV10 single point, 25 runs: from 11 s (74 atoms, 12 k-points, light settings) to 39 s (74 atoms, 18 k-points, spin-polarised) on 16 vCPUs (AMD EPYC), summing to 10 min.", "r²SCAN+rVV10 relaxation, 5 runs (74 atoms, spin-polarised): from 37 s (18 k-points, 2 steps) to 3.3 min (72 k-points, 3 steps) on 16 vCPUs (AMD EPYC), summing to 8.7 min.", "r²SCAN+rVV10 single point with band energies, 2 runs (74 atoms, 72 k-points, spin-polarised): 3.4 min (bands at 36 k-points) and 5.4 min (bands at 95 k-points) on 16 vCPUs (AMD EPYC).", "Together these used 7.4 vCPU-hours."]}}